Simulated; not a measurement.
{"formula": "Al2SnO(BO3)2", "space_group": "R32", "property": "Bader charges", "method": {"name": "r²SCAN, with Bader's analysis of the density", "program": "our DFT code", "known_error": "In our tests on over 100 crystals, our DFT code's and VASP's mean charges of an element differed by 0.01 e in the median, and by about 0.3 e at most, in perchlorates, where our DFT code's match a calculation with all the electrons."}, "notes": ["A Bader charge is not an oxidation state: in a salt it's usually smaller, and in an alloy it also counts how the atoms share the space.", "Our own script averages the atoms' charges, and gives any maximum of the density on a bond between two like atoms of a non-metal or metalloid to those atoms.", "The values leave out spin–orbit coupling.", "The remaining notes are on the crystal's structure and ground state.", "The gap in r²SCAN is typically 20 to 30% too narrow, by our tests."], "structure": {"cell": {"a": 4.888, "c": 24.153}, "sites": [["Al", "6c", 0, 0, 0.4305], ["Sn", "3a", 0, 0, 0], ["B", "6c", 0, 0, 0.2648], ["O", "3b", 0, 0, 0.5], ["O", "18f", 0.0306, 0.6147, 0.9335]], "relaxed_in": "r²SCAN", "starting_structure": "a calculated one from the Open Quantum Materials Database"}, "values": {"mean_charges_e": {"Al": 2.58, "Sn": 1.56, "B": 2.43, "O": -1.65}, "mean_basin_volumes_Å3": {"Al": 3.6, "Sn": 19.5, "B": 1.6, "O": 17.9}}, "ground_state": {"method": "r²SCAN", "program": "our DFT code", "energy_above_hull_meV_per_atom": 118, "magnetic_order": "none"}, "notes_on_the_results": {"notes": ["The basins leave out 7% of the cell, where the density is under 0.001 electrons per bohr³."]}, "run_times": {"this_property": ["Our DFT code, r²SCAN single point with Bader charges (12 atoms, 256 k-points): 17 s on 4 vCPUs (AMD EPYC)."]}}